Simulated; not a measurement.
{"formula": "CaZrO3", "space_group": "Pnma", "property": "the elastic constants, and the bulk, shear and Young's moduli", "method": {"name": "small strains, starting from the crystal as relaxed in revTPSS", "program": "VASP 6.6.1", "run_in": "revTPSS", "as_run": ["VASP strained the relaxed crystal, in revTPSS."], "in_general": "The cell is strained slightly along each independent direction, its atoms are relaxed, and the elastic constants are read from the stresses, in the ground state's own method and magnetic order. The moduli are Hill's means for a dense polycrystal at 0 K. They say how a perfect crystal gives at first, and nothing of when it yields or breaks. Our DFT code, VASP or ABINIT gives the forces and stresses, and our own scripts fit the constants to them. Outside our DFT code they also relax the atoms, and they correct VASP's stress for its cutoff."}, "notes": ["VASP strained the relaxed crystal, in revTPSS."], "values": {"bulk_modulus_in_GPa": 155, "shear_modulus_in_GPa": 89, "Young's_modulus_in_GPa": 224}, "structure": {"cell": {"a": 5.785, "b": 8.027, "c": 5.59}, "sites": [["Ca", "4c", 0.0519, 0.25, 0.4861], ["Zr", "4a", 0, 0, 0], ["O", "4c", 0.4583, 0.25, 0.6081], ["O", "8d", 0.1999, 0.5575, 0.6972]], "relaxed_in": "revTPSS", "starting_structure": "a measured one from the Crystallography Open Database"}, "notes_on_the_results": {"notes": ["Elastic constants in GPa (atoms relaxed under strains of about 1%, x along a and y in the plane of a and b): C₁₁ = 296, C₁₂ = 86.3, C₁₃ = 113, C₂₂ = 278, C₂₃ = 86.5, C₃₃ = 253, C₄₄ = 80.4, C₅₅ = 93.1, C₆₆ = 92.2.", "A polycrystal, by Hill's mean: bulk modulus 155 GPa, shear modulus 88.8 GPa, Young's modulus 224 GPa, Poisson's ratio 0.26."]}, "run_times": {"this_calculation": ["The learned potential PET-OMat, finite-difference Hessian to precondition DFT's relaxation, 7 runs (20 atoms): 8 to 14 s each on 4 vCPUs (Intel Xeon), summing to 89 s.", "VASP, revTPSS relaxation in a fixed cell for the elastic constants, 7 runs (20 atoms, 72 k-points): from 2.8 min (2 steps) to 8.9 min (3 steps) on 16 vCPUs, summing to 45 min.", "Together these used 12 vCPU-hours."]}}